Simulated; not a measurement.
{"formula": "WNi2Ir", "space_group": "I-4m2", "property": "orbital make-up of the electronic states", "method": {"name": "r²SCAN, with Löwdin's projections of the states", "program": "our DFT code", "known_error": "In our tests on 61 crystals, our DFT code and VASP agreed within 0.05 eV on a centre and 1 point on a share nine times in ten, but another choice of orbitals often changes a share by 10 to 60% of itself, and typically moves a centre by 0.1 eV, or by 0.3 for an early metal's d and 0.7 for a metal's p."}, "notes": ["Our DFT code projects the states on free atoms' orbitals, made orthogonal by Löwdin's method, and our own script averages over energy, so counts and shares are approximate.", "A shell's centre is the mean energy of the middle 80% of its filled states, over all its element's atoms, and its marks are the means around their 10% and 90% points. Its count includes its share of the bonds, so a formally empty shell has one too.", "Energies are from the Fermi level, and states are counted down to −12 eV, or −17 for W 5d. A shell may have gaps between its marks, so its centre is a mean and needn't be a level. Weight in a distant band can pull a mark far out, and the centre too.", "Densities of states are of both spins, and are converged to about 5%, except beside narrow peaks and in dips. Those at the Fermi level are averaged over about 0.1 eV, so beside a steep edge they take in its tail.", "The rest of the states lies in shells that aren't named, such as most elements' outer s, or in no orbital, as between the atoms. Most metals' empty p shells aren't projected on, so their neighbours' counts and shares take in part of that weight.", "These states are calculated without spin–orbit coupling, which would split Ir 5d and W 5d."], "values": {"filled_shells": {"W 5d": {"electrons_per_atom": 4.9, "centre_eV": -3.71, "lower_mark_eV": -6.1, "upper_mark_eV": -1.0}, "Ni 3d": {"electrons_per_atom": 8.8, "centre_eV": -2.18, "lower_mark_eV": -4.4, "upper_mark_eV": -0.7}, "Ir 5d": {"electrons_per_atom": 7.9, "centre_eV": -3.89, "lower_mark_eV": -5.9, "upper_mark_eV": -1.1}}, "states_at_the_fermi_level_per_eV_per_atom": 0.61, "mean_states_per_eV_per_atom_in_ranges_from_the_fermi_level": {"−1.5 to 0 eV": 1.22, "−0.3 to 0 eV": 0.62, "0 to 0.3 eV": 0.65, "0 to 1.5 eV": 0.7}, "shares_at_the_fermi_level_percent": {"Ni 3d": 45, "W 5d": 29, "Ir 5d": 17, "the rest": 9}, "states_at_the_fermi_level_per_eV_per_atom_of_its_element": {"W 5d": 0.7, "Ni 3d": 0.55, "Ir 5d": 0.41}}, "structure": {"cell": {"a": 3.683, "c": 7.48}, "sites": [["W", "2a", 0, 0, 0], ["Ni", "2b", 0, 0, 0.5], ["Ni", "2c", 0, 0.5, 0.25], ["Ir", "2d", 0, 0.5, 0.75]], "relaxed_in": "r²SCAN", "starting_structure": "a calculated one from the Alexandria database"}, "ground_state": {"method": "r²SCAN", "program": "our DFT code", "energy_above_hull_meV_per_atom": 29, "magnetic_order": "none"}, "notes_on_the_results": {"notes": ["Within 1.5 eV of the Fermi level the density of states, per eV and atom and averaged over about 0.1 eV, is highest (2.03) at the lower end of that range. Within 1.5 eV of the Fermi level it is lowest (0.52) at +0.55 eV.", "The remaining notes are on the crystal's structure and ground state.", "The crystal lies 29 meV per atom above another structure of this formula, one from our own calculations in space group Pmn2_1."]}, "run_times": {"this_property": ["Our DFT code, r²SCAN single point with density of states (4 atoms, 11×11×11 k-mesh, 20×20×20 k-mesh for the density of states): 42 s on 4 vCPUs (AMD EPYC)."]}}